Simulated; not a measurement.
{"formula": "RaTi(AsO4)2", "space_group": "C2/m", "property": "spin–orbit splittings at the band edges", "method": {"name": "r²SCAN with spin–orbit coupling", "program": "dft", "known_error": "In our tests on 11 semiconductors with no atom heavier than tellurium, r²SCAN's split-off energies were typically 5% under the measured ones (in Carrier and Wei, arXiv:cond-mat/0403409), while its gaps are usually too narrow, and its spin splittings have had only one test against measurement (Sakano et al., arXiv:1205.3005)."}, "notes": ["The bands, and so the gap, were made self-consistent with spin–orbit coupling, with no atom moved.", "The crystal has an inversion, which with time reversal keeps every level twofold, so no band's spins are split.", "Coordinates of k are in the reciprocal axes of the conventional cell.", "The remaining notes are on the crystal's structure and ground state.", "Nearly all the compounds of Ra from which the hull is built are copies of like elements' compounds, so a missing competing phase is likelier than usual.", "In a wide-gap oxide of Ti, V, Nb, Ta, Mo or W, the gap in r²SCAN is typically 0 to 15% below the measured edge of absorption, by our tests."], "values": {"r²SCAN_gap_without_the_coupling_eV": 3.1, "r²SCAN_gap_with_the_coupling_eV": 3.1, "valence_top_at": "zone-boundary point k = (1, 0, 0)", "conduction_bottom_at": "zone-boundary point k = (1, 0, −0.5)", "valence_spin_splitting_meV": 0, "valence_spin_splitting_coefficient_α_eV_Å": 0, "conduction_spin_splitting_meV": 0, "conduction_spin_splitting_coefficient_α_eV_Å": 0}, "structure": {"cell": {"a": 8.46, "b": 5.445, "c": 8.013, "beta": 94.66}, "sites": [["Ra", "2a", 0, 0, 0], ["Ti", "2c", 0, 0, 0.5], ["As", "4i", 0.3699, 0, 0.7], ["O", "4i", 0.2239, 0, 0.5448], ["O", "4i", 0.3151, 0, 0.8946], ["O", "8j", 0.0148, 0.2483, 0.3228]], "relaxed_in": "r²SCAN", "starting_structure": "a guess, made by putting other elements into another crystal's structure, with its cell estimated from like compounds, by learned potentials and a fit to DFT's volumes"}, "ground_state": {"method": "r²SCAN", "program": "dft", "energy_above_hull_meV_per_atom": 0, "magnetic_order": "none"}, "notes_on_the_results": {"notes": ["Without the coupling, neither edge is a threefold level that lies clear of the other bands, so no split-off energy is given."]}, "run_times": {"this_property": ["r²SCAN+SOC single point with band energies (12 atoms, 48 k-points, with a search for the band edges over many further k-points): 3.3 min on 16 vCPUs (Intel Xeon)."]}}